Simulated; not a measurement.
{"formula": "In3O4F", "space_group": "Cc", "property": "elastic stiffness", "method": {"name": "r²SCAN, from the stresses under strains of about 1% with the atoms relaxed, at 0 K", "program": "dft", "known_error": "In our tests of r²SCAN on semiconductors and insulators without moments, the bulk modulus was typically 6% from the measured one (167 crystals), and the shear modulus 4%, mostly too high (57)."}, "notes": ["The constants are the independent ones, in Voigt's notation, with x along a and y in the plane of a and b.", "The first three moduli are a polycrystal's, as Hill's means of Reuss's and Voigt's bounds, and they give the sound speeds and the Debye temperature. The hydrostatic bulk modulus is a single crystal's, in the limit of zero pressure. The minimum conductivity is Cahill's estimate of what vibrations alone would carry in the same solid fully disordered, at high temperature, and isn't the crystal's.", "An elastically stable crystal can still have unstable vibrations.", "The remaining notes are on the crystal's structure and ground state.", "The gap of an oxide of Zn, Cd, In or tetravalent Sn in r²SCAN is often half the real one."], "structure": {"cell": {"a": 11.121, "b": 5.526, "c": 7.474, "beta": 110.4}, "sites": [["In", "4a", 0, 0.004, 0], ["In", "4a", 0.1108, 0.4925, 0.2129], ["In", "4a", 0.3568, 0.0183, 0.2698], ["O", "4a", 0.0608, 0.3426, 0.4391], ["O", "4a", 0.1789, 0.1661, 0.1466], ["O", "4a", 0.4058, 0.1678, 0.5511], ["O", "4a", 0.4883, 0.3032, 0.2424], ["F", "4a", 0.298, 0.3435, 0.8416]], "relaxed_in": "r²SCAN", "starting_structure": "a calculated one from the Alexandria database"}, "values": {"bulk_modulus_GPa": 140, "shear_modulus_GPa": 49.9, "young_modulus_GPa": 134, "poisson_ratio": 0.34, "elastically_stable": true, "elastic_constants_GPa": {"C11": 189, "C12": 107, "C13": 110, "C22": 247, "C23": 95.5, "C33": 205, "C44": 53.6, "C55": 50.0, "C66": 50.6, "C15": 24.0, "C25": 4.4, "C35": -15.0, "C46": 3.1}, "density_g_per_cm3": 6.59, "hydrostatic_bulk_modulus_GPa": 139, "bulk_modulus_bounds_GPa": [139, 141], "shear_modulus_bounds_GPa": [46.9, 52.8], "universal_anisotropy_index": 0.64, "bulk_over_shear_modulus": 2.81, "young_moduli_along_x_y_z_GPa": [97.6, 179, 120], "linear_compressibilities_along_x_y_z_per_TPa": [2.99, 1.86, 2.34], "longitudinal_sound_speed_km_per_s": 5.59, "transverse_sound_speed_km_per_s": 2.75, "mean_sound_speed_km_per_s": 3.09, "debye_temperature_K": 387, "minimum_lattice_thermal_conductivity_W_per_m_K": 1.1}, "ground_state": {"method": "r²SCAN", "program": "dft", "energy_above_hull_meV_per_atom": 84, "magnetic_order": "none"}, "run_times": {"this_property": ["r²SCAN relaxation in a fixed cell for the elastic constants, 9 runs (16 atoms, 100 k-points): from 18 s to 32 s (both of those: 4 steps) on 16 vCPUs (AMD EPYC), summing to 3.5 min."]}}